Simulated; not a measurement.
{"formula": "SrZn2F6", "space_group": "C2/m", "property": "surface energy and band edges", "of": {"face": "(2 0 -1)", "termination": "F, with Zn at 0.51 Å beneath it as cut"}, "method": {"name": "r²SCAN on a slab, with HSE06 for the band edges that are marked so", "program": "dft", "known_error": "In our tests on ten faces, ionisation energies were on average 0.4 eV off in HSE06 and 0.8 in r²SCAN, and up to 1.1 and 1.7 too low (MgO), and seven faces' affinities 0.3 and 0.4 eV off on average, and up to 0.9 and 1.2; the surface energy is untested."}, "notes": ["The cut breaks 7.5 Zn–F (2.00 Å) bonds per nm², for the two new faces together.", "The slab is bare and stoichiometric. A learned potential (PET-OMat) chose its cut and starting positions, from which r²SCAN relaxed it, with its middle held. A reconstruction may have been missed.", "The remaining notes are on the crystal's structure and ground state.", "The gap of a halide in r²SCAN is typically 25 to 35% too narrow, by our tests."], "caution": "The crystal's structure or ground state is in some doubt; see the notes after the results.", "values": {"surface_energy_J_per_m2": 0.38, "ionisation_energy_eV": 8.16, "electron_affinity_eV": 2.98, "ionisation_energy_hse06_eV": 9.49, "electron_affinity_hse06_eV": 2.55, "gap_at_face_eV": 5.18, "tensile_surface_stress_averaged_over_directions_N_per_m": 0.4, "outer_atoms_move_out_from_slab_middle_A": {"F": -0.02}}, "structure": {"cell": {"a": 10.188, "b": 4.01, "c": 7.389, "beta": 119.24}, "sites": [["Sr", "2a", 0, 0, 0], ["Zn", "4i", 0.1731, 0, 0.5931], ["F", "4i", 0.0175, 0, 0.6844], ["F", "4i", 0.2855, 0, 0.4154], ["F", "4i", 0.3422, 0, 0.877]], "relaxed_in": "r²SCAN", "starting_structure": "a calculated one from the Alexandria database", "slab": {"atoms": 45, "thickness_A": 24.8, "surface_cell": {"a": 4.01, "b": 6.91, "gamma": 73.1}}}, "ground_state": {"method": "r²SCAN", "program": "dft", "energy_above_hull_meV_per_atom": 28, "magnetic_order": "none"}, "notes_on_the_results": {"notes": ["The remaining notes are on the crystal's structure and ground state.", "Another structure of this formula, one from Alexandria in space group P-31m, lies 16 meV per atom below the crystal."]}, "run_times": {"this_property": ["The learned potential PET-OMat, first guess at the structure, which DFT may not use (9 atoms): 6 s on 4 vCPUs (AMD EPYC).", "The learned potential PET-OMat, screening and relaxations of candidate slabs, 3 runs (at most 128 atoms): from 64 s (1 face) to 5.3 min (13 faces) on 16 vCPUs (AMD EPYC), summing to 7.5 min.", "r²SCAN relaxation in a fixed cell, 6 runs (cell with vacuum): from 11 s (27 atoms, 16 k-points, 4 steps) to 43 s (81 atoms, 6 k-points, 6 steps) on 16 vCPUs (Intel Xeon), summing to 2.5 min.", "r²SCAN single point, 7 runs: from 10 s (9 atoms, 108 k-points) to 43 s (27 atoms, 15 k-points, cell with vacuum) on 4 vCPUs (Intel Xeon), summing to 2.3 min.", "r²SCAN single point, 5 runs (cell with vacuum): from 16 s (27 atoms, 12 k-points) to 62 s (45 atoms, 12 k-points) on 16 vCPUs (Intel Xeon), summing to 2.7 min.", "r²SCAN single point with band energies, 3 runs (cell with vacuum): from 49 s (45 atoms, 12 k-points, bands at 29 k-points) to 94 s (45 atoms, 15 k-points, bands at 32 k-points) on 16 vCPUs (Intel Xeon), summing to 3.3 min.", "r²SCAN single point with band energies, 2 runs (9 atoms, bands at 1 k-point): 8 s (45 k-points) and 9 s (60 k-points) on 4 vCPUs (Intel Xeon).", "HSE06 single point with band energies (9 atoms, 45 k-points, bands at 2 k-points): 9 s on 16 vCPUs (Intel Xeon).", "HSE06 single point, 3 runs (cell with vacuum): from 38 s (27 atoms, 9 k-points) to 1.8 min (54 atoms, 4 k-points) on 16 vCPUs (Intel Xeon), summing to 3.2 min.", "Together these used 5.3 vCPU-hours.", "These runs were for 3 cuts of its faces together."]}}